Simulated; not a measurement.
{"formula": "CsPCl4", "space_group": "C2/m", "property": "band gap", "method": {"name": "HSE06, without phonons or spin–orbit coupling, but for the values that name the coupling", "program": "dft"}, "notes": ["Coordinates of k are in the reciprocal axes of the conventional cell."], "caution": "The crystal's structure or ground state is in some doubt; see the notes after the results.", "values": {"band_gap_eV": 4.46, "gap_type": "indirect", "valence_top_at": "Γ", "conduction_bottom_at": "zone-boundary point k = (1, 0, 0)", "least_direct_gap_eV": 4.61, "least_direct_gap_at": "Γ", "band_gap_with_spin_orbit_eV": 4.45}, "structure": {"cell": {"a": 9.746, "b": 7.841, "c": 11.063, "beta": 109.75}, "sites": [["Cs", "4i", 0.1708, 0, 0.8637], ["P", "4i", 0.4702, 0, 0.7592], ["Cl", "4g", 0, 0.2659, 0], ["Cl", "4i", 0.307, 0, 0.2014], ["Cl", "8j", 0.0865, 0.2967, 0.3721]], "relaxed_in": "r²SCAN+rVV10", "starting_structure": "a calculated one from the Alexandria database"}, "ground_state": {"method": "r²SCAN+rVV10", "program": "dft", "energy_above_hull_meV_per_atom": 65, "band_gap_eV": 3.66, "magnetic_order": "none"}, "notes_on_the_results": {"notes": ["The gap with spin–orbit coupling is HSE06's, less the 0.01 eV that the coupling takes from the gap in r²SCAN on this structure.", "The remaining notes are on the crystal's structure and ground state.", "The crystal's relaxation moved far from the starting structure."], "on_the_method": {"known_error": "In our tests on ten ionic halides to which it gave 4 to 6 eV, HSE06 was 1.1 to 2.6 eV narrower than the measured band gap."}}, "run_times": {"this_property": ["HSE06 single point with band energies (12 atoms, 16 k-points, bands at 5 k-points): 11 s on 16 vCPUs (AMD EPYC).", "r²SCAN single point, 2 runs (12 atoms): 9 s (30 k-points) and 42 s (96 k-points) on 4 vCPUs.", "r²SCAN single point with band energies (12 atoms, 30 k-points, bands at 78 k-points): 10 s on 16 vCPUs (AMD EPYC).", "r²SCAN single point with band energies (12 atoms, 30 k-points, bands at 30 k-points): 21 s on 4 vCPUs (Intel Xeon).", "r²SCAN+SOC single point with band energies (12 atoms, 30 k-points, with a search for the band edges over many further k-points): 15 s on 16 vCPUs (Intel Xeon).", "Together these used 14 vCPU-minutes.", "Of these, the runs added for a study of the band edges with spin–orbit coupling (methods run: r²SCAN, r²SCAN+SOC) used 11 vCPU-minutes.", "A calculation may also rest on runs that weren't added for it."]}}